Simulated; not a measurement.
{"formula": "GaS", "space_group": "P6_3/mmc", "property": "relaxed structure and ground state", "method": {"name": "LAK", "program": "VASP 6.6.1", "in_general": "The crystal is relaxed with density functional theory in VASP, a plane-wave PAW code, using LAK, a meta-GGA functional, with spin. DFT starts from a learned potential's guess (PET-MAD or PET-OMat) where that lies near the starting structure, and from the starting structure too where the guess goes far. A few collinear magnetic orders are tried wherever a moment survives, and the relaxation keeps the starting symmetry unless such an order lowers it. All this is at 0 K, for perfectly ordered crystals, without zero-point energy, spin–orbit coupling, a Hubbard U or long-range dispersion forces. VASP gives the energies, forces and stresses, and our own optimiser moves the atoms and the cell, with the stress corrected for the finite cutoff."}, "structure": {"cell": {"a": 3.658, "c": 15.829}, "sites": [["Ga", "4f", "1/3", "2/3", 0.171], ["S", "4f", "1/3", "2/3", 0.6051]], "relaxed_in": "LAK", "starting_structure": "a measured one from the Crystallography Open Database", "before_relaxation": {"space_group": "P6_3/mmc", "cell": {"a": 3.585, "c": 15.5}, "sites": [["Ga", "4f", "1/3", "2/3", 0.17], ["S", "4f", "1/3", "2/3", 0.6]]}}, "values": {"volume_Å3_per_atom": 22.93, "density_g_per_cm3": 3.69, "formation_energy_eV_per_atom": -0.83, "band_gap_eV": 2.21, "least_direct_gap_eV": 2.21, "magnetic_order": "none"}, "measured": ["Measured at an unlisted temperature: a = 3.585 Å and c = 15.500 Å (Wyckoff, Crystal Structures, volume 1, 1963; COD 9008966). The relaxed volume is 6.3% larger. In the measured cell, the relaxed fractional coordinates put every atom within 0.08 Å of its measured place."], "notes_on_the_results": {"notes": ["Relaxed GaS: space group P6_3/mmc, 8 atoms in the primitive cell, 22.93 Å³ per atom, 3.69 g/cm³", "Neighbours: Ga has 3 S at 2.36 Å and 1 Ga at 2.50 Å [GaS₃, with angles of 102°]. S has 3 Ga at 2.36 Å.", "The strongest bonds, judged by their lengths, form layers, and the shortest contact between those is S–S at 3.94 Å.", "Formation energy: −0.830 eV per atom, from α-Ga (space group Cmce) and orthorhombic S₈ (space group Fddd).", "Magnetism: no moments survive from a start with parallel spins.", "Band gap (LAK): 2.21 eV, direct, at Γ."]}, "run_times": {"this_calculation": ["VASP, LAK single point (8 atoms, 50 k-points, spin-polarised, light settings): 3.1 min on 4 vCPUs (AMD EPYC).", "The learned potential PET-OMat, finite-difference Hessian to precondition DFT's relaxation, 2 runs (8 atoms): 9 to 11 s each on 4 vCPUs.", "VASP, LAK relaxation, 2 runs (8 atoms): 10 min (128 k-points, 5 steps) and 12 min (50 k-points, 6 steps) on 4 vCPUs (AMD EPYC).", "VASP, LAK single point with band energies (8 atoms, 98 k-points, bands at 69 k-points): 7.5 min on 4 vCPUs (AMD EPYC).", "Together these used 2.2 vCPU-hours."]}}